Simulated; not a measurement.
{"formula": "NbS3", "space_group": "P2_1/m", "property": "phonon spectrum", "method": {"name": "harmonic phonons by finite displacements in r²SCAN+rVV10", "program": "The DFT code for the forces and phonopy 4.13 for the interpolation, with our own scripts for the force constants and sums", "known_error": "In our tests on crystals that r²SCAN makes metals without moments, the entropy at 298 K was typically 2% from the measured one and at worst 13% too low (13 crystals), the highest optical frequency at Γ, without any longitudinal shift, typically 4% and at worst 14% (14), and the zone's boundary wasn't tested."}, "notes": ["The force constants are from frozen waves at 8 distinct wavevectors, on a superlattice that is at least 6 Å across. The softest waves were calculated again with more k-points.", "The electrons are smeared by 0.15 eV, which weakens any anomaly that comes from the Fermi surface.", "The sums over the modes are given whether or not the crystal survives to each temperature, and leave out anharmonicity, thermal expansion and the electrons' part.", "The k-points can move a metal's low modes far: in our tests a denser mesh raised one by half in one metal, and made a large imaginary one real in another.", "An instability that the Fermi surface causes between the calculated wavevectors could be missed, as could a weak one to a uniform strain.", "The Debye temperature is that of a Debye spectrum with the same mean frequency, and can lie far from the usual one, which rests on the sound waves.", "The dispersion's lines are in the reciprocal axes of the conventional cell, and run from Γ up to the wave that doubles the primitive cell. A point with * is interpolated, which is least sure for the lowest branches, and can make a real mode imaginary. On a superlattice under 10 Å across, a low mode with * can be off by half or more, as one was in our test of HfVGe.", "Wavevectors q are in the reciprocal axes of the conventional cell."], "caution": "Some of these results are doubtful; see the notes after them.", "values": {"has_imaginary_modes": false, "highest_frequency_cm-1": 520, "optical_frequencies_at_gamma_cm-1": [52, 58, 60, 70, 75, 92, 97, 103, 110, 120, 126, 127, 142, 151, 151, 153, 166, 171, 182, 197, 197, 197, 201, 223, 226, 233, 234, 235, 236, 247, 250, 253, 257, 257, 264, 266, 269, 276, 279, 282, 283, 284, 304, 305, 310, 313, 314, 319, 321, 325, 326, 343, 344, 350, 352, 357, 360, 361, 368, 376, 376, 382, 388, 393, 398, 480, 484, 513, 519], "frequencies_at_zone_boundary_cm-1": {"q = (1/2, 0, 1/2)": [24, 29, 45, 56, 60, 64, 69, 70, 94, 98, 103, 106, 115, 123, 134, 141, 144, 151, 153, 160, 168, 182, 196, 198, 199, 203, 223, 226, 233, 234, 234, 237, 245, 252, 252, 256, 257, 263, 265, 269, 276, 276, 283, 284, 287, 301, 305, 313, 314, 315, 319, 321, 325, 326, 344, 345, 349, 352, 358, 361, 361, 366, 376, 377, 383, 389, 394, 398, 482, 483, 513, 520], "q = (0, 0, 1/2)": [25, 32, 34, 34, 49, 51, 73, 85, 87, 95, 107, 109, 113, 122, 131, 143, 146, 152, 164, 165, 169, 182, 197, 197, 198, 201, 223, 225, 232, 234, 236, 237, 248, 251, 252, 257, 258, 264, 265, 266, 278, 280, 283, 283, 286, 298, 308, 310, 313, 315, 319, 321, 326, 326, 341, 348, 349, 354, 354, 357, 366, 368, 375, 376, 386, 388, 393, 398, 481, 485, 513, 519], "q = (1/2, 0, 0)": [39, 39, 40, 44, 51, 58, 83, 84, 89, 89, 105, 106, 116, 123, 129, 135, 150, 151, 157, 158, 170, 182, 196, 197, 199, 203, 223, 226, 233, 233, 236, 238, 245, 252, 252, 256, 258, 263, 265, 267, 278, 280, 281, 282, 288, 295, 307, 312, 313, 316, 319, 321, 325, 326, 340, 348, 349, 354, 354, 359, 363, 368, 374, 376, 382, 387, 394, 397, 482, 483, 513, 519], "q = (0, 1/2, 0)": [120, 120, 129, 129, 142, 142, 144, 144, 152, 152, 158, 158, 163, 163, 173, 173, 180, 180, 190, 190, 194, 194, 213, 213, 240, 240, 247, 247, 258, 258, 261, 261, 266, 266, 274, 274, 286, 286, 290, 290, 297, 297, 299, 299, 305, 305, 309, 309, 316, 316, 321, 321, 327, 327, 341, 341, 343, 343, 349, 349, 354, 354, 361, 361, 364, 364, 367, 367, 458, 458, 498, 498], "q = (0, 1/2, 1/2)": [120, 120, 129, 129, 141, 141, 144, 144, 153, 153, 156, 156, 164, 164, 173, 173, 179, 179, 190, 190, 194, 194, 213, 213, 238, 238, 249, 249, 259, 259, 261, 261, 264, 264, 275, 275, 286, 286, 290, 290, 296, 296, 299, 299, 305, 305, 310, 310, 316, 316, 320, 320, 328, 328, 339, 339, 344, 344, 351, 351, 354, 354, 360, 360, 363, 363, 367, 367, 458, 458, 498, 498], "q = (1/2, 1/2, 0)": [122, 122, 129, 129, 143, 143, 145, 145, 154, 154, 157, 157, 163, 163, 173, 173, 177, 177, 190, 190, 192, 192, 214, 214, 239, 239, 248, 248, 258, 258, 262, 262, 264, 264, 274, 274, 287, 287, 291, 291, 297, 297, 298, 298, 305, 305, 310, 310, 316, 316, 320, 320, 328, 328, 339, 339, 344, 344, 351, 351, 354, 354, 360, 360, 363, 363, 368, 368, 458, 458, 498, 498], "q = (1/2, 1/2, 1/2)": [122, 122, 127, 127, 144, 144, 146, 146, 153, 153, 158, 158, 162, 162, 173, 173, 178, 178, 190, 190, 192, 192, 214, 214, 240, 240, 247, 247, 257, 257, 264, 264, 264, 264, 274, 274, 286, 286, 291, 291, 296, 296, 300, 300, 305, 305, 310, 310, 316, 316, 321, 321, 327, 327, 340, 340, 343, 343, 348, 348, 354, 354, 361, 361, 363, 363, 367, 367, 458, 458, 498, 498]}, "dispersion_cm-1": {"(ζ, 0, 0)": {"ζ = 0": [0, 0, 0, 52, 58, 60, 70, 75, 92, 97, 103, 110, 120, 126, 127, 142, 151, 151, 153, 166, 171, 183, 197, 197, 197, 201, 223, 225, 233, 234, 235, 236, 247, 250, 253, 257, 257, 264, 266, 269, 276, 279, 281, 283, 284, 304, 305, 310, 313, 314, 319, 321, 325, 326, 343, 344, 350, 352, 357, 360, 361, 368, 376, 376, 382, 388, 393, 397, 480, 484, 513, 519], "ζ = 1/4*": [22, 24, 34, 46, 51, 66, 73, 78, 92, 92, 104, 108, 119, 125, 127, 140, 148, 151, 155, 164, 170, 182, 196, 197, 198, 203, 223, 226, 233, 234, 235, 237, 246, 251, 252, 256, 258, 263, 265, 268, 278, 280, 280, 283, 286, 299, 306, 312, 313, 315, 319, 321, 325, 325, 341, 346, 350, 353, 356, 360, 362, 368, 375, 376, 382, 388, 394, 397, 481, 484, 513, 519], "ζ = 1/2": [39, 39, 40, 44, 51, 58, 83, 84, 89, 89, 105, 106, 116, 123, 129, 135, 150, 151, 157, 158, 170, 182, 196, 197, 199, 203, 223, 226, 233, 233, 236, 238, 245, 252, 252, 256, 258, 263, 265, 267, 278, 280, 281, 282, 288, 295, 307, 312, 313, 316, 319, 321, 325, 326, 340, 348, 349, 354, 354, 359, 363, 368, 374, 376, 382, 387, 394, 397, 482, 483, 513, 519]}, "(0, ζ, 0)": {"ζ = 0": [0, 0, 0, 52, 58, 60, 70, 75, 92, 97, 103, 110, 120, 126, 127, 142, 151, 151, 153, 166, 171, 183, 197, 197, 197, 201, 223, 225, 233, 234, 235, 236, 247, 250, 253, 257, 257, 264, 266, 269, 276, 279, 281, 283, 284, 304, 305, 310, 313, 314, 319, 321, 325, 326, 343, 344, 350, 352, 357, 360, 361, 368, 376, 376, 382, 388, 393, 397, 480, 484, 513, 519], "ζ = 1/4*": [75, 88, 90, 96, 102, 102, 123, 127, 130, 131, 137, 137, 143, 152, 153, 159, 161, 166, 166, 173, 180, 181, 197, 200, 238, 241, 245, 245, 256, 257, 259, 262, 263, 268, 268, 276, 276, 278, 279, 282, 283, 284, 290, 291, 295, 296, 306, 307, 310, 311, 317, 322, 327, 331, 331, 334, 338, 338, 345, 349, 353, 356, 367, 367, 369, 374, 381, 383, 468, 470, 504, 509], "ζ = 1/2": [120, 120, 129, 129, 142, 142, 144, 144, 152, 152, 158, 158, 163, 163, 173, 173, 180, 180, 190, 190, 194, 194, 213, 213, 240, 240, 247, 247, 258, 258, 261, 261, 266, 266, 274, 274, 286, 286, 290, 290, 297, 297, 299, 299, 305, 305, 309, 309, 316, 316, 321, 321, 327, 327, 341, 341, 343, 343, 349, 349, 354, 354, 361, 361, 364, 364, 367, 367, 458, 458, 498, 498]}, "(0, 0, ζ)": {"ζ = 0": [0, 0, 0, 52, 58, 60, 70, 75, 92, 97, 103, 110, 120, 126, 127, 142, 151, 151, 153, 166, 171, 183, 197, 197, 197, 201, 223, 225, 233, 234, 235, 236, 247, 250, 253, 257, 257, 264, 266, 269, 276, 279, 281, 283, 284, 304, 305, 310, 313, 314, 319, 321, 325, 326, 343, 344, 350, 352, 357, 360, 361, 368, 376, 376, 382, 388, 393, 397, 480, 484, 513, 519], "ζ = 1/4*": [14, 18, 26, 44, 49, 63, 72, 77, 93, 93, 105, 110, 116, 125, 129, 142, 148, 151, 158, 166, 170, 182, 197, 197, 197, 201, 223, 225, 233, 234, 236, 237, 247, 251, 253, 257, 258, 264, 266, 268, 278, 279, 282, 284, 285, 301, 308, 310, 313, 315, 319, 321, 326, 326, 342, 346, 349, 353, 355, 358, 364, 368, 376, 376, 384, 388, 393, 398, 481, 485, 513, 519], "ζ = 1/2": [25, 32, 34, 34, 49, 51, 73, 85, 87, 95, 107, 109, 113, 122, 131, 143, 146, 152, 164, 165, 169, 182, 197, 197, 198, 201, 223, 225, 232, 234, 236, 237, 248, 251, 252, 257, 258, 264, 265, 266, 278, 280, 283, 283, 286, 298, 308, 310, 313, 315, 319, 321, 326, 326, 341, 348, 349, 354, 354, 357, 366, 368, 375, 376, 386, 388, 393, 398, 481, 485, 513, 519]}}, "density_of_states": {"bin_width_cm-1": 40, "percent_of_modes": [1, 3, 6, 13, 10, 5, 17, 17, 14, 9, 0, 2, 3]}, "mean_frequency_cm-1": 260, "mean_frequency_by_element_cm-1": {"Nb": 208, "S": 277}, "debye_temperature_of_the_mean_frequency_K": 499, "widest_gap_cm-1": 60, "branch_groups": [{"branches": 68, "range_cm-1": [0, 398], "kinetic_energy_percent": {"S": 74, "Nb": 26}}, {"branches": 2, "range_cm-1": [458, 485], "kinetic_energy_percent": {"S": 93}}, {"branches": 2, "range_cm-1": [498, 520], "kinetic_energy_percent": {"S": 97}}], "zero_point_energy_meV_per_atom": 48.3, "vibrational_free_energy_meV_per_atom": {"50 K": 48, "100 K": 46, "200 K": 35, "298 K": 15, "600 K": -86, "1000 K": -279}, "vibrational_entropy_J_per_K_mol_atoms": {"50 K": 1.4, "100 K": 5.6, "200 K": 15.6, "298 K": 23.7, "600 K": 39.8, "1000 K": 52.2}, "isochoric_heat_capacity_J_per_K_mol_atoms": {"50 K": 3.1, "100 K": 9.9, "200 K": 18.5, "298 K": 21.6, "600 K": 24.0, "1000 K": 24.6}, "isochoric_specific_heat_at_298_K_J_per_g_K": 0.457, "mean_on_site_force_constant_N_per_m": {"Nb": 294, "S": 164}, "rms_displacement_along_one_axis_at_298_K_Å": {"Nb": 0.073, "S": 0.086}, "rms_displacement_along_one_axis_at_0_K_Å": {"Nb": 0.034, "S": 0.049}, "rms_displacement_by_axis_at_298_K_Å": {"Nb": {"a": 0.077, "b": 0.067, "c": 0.078}, "S": {"a": 0.089, "b": 0.081, "c": 0.09}}}, "structure": {"cell": {"a": 9.587, "b": 3.356, "c": 14.761, "beta": 107.66}, "sites": [["Nb", "2e", 0.0242, 0.25, 0.3814], ["Nb", "2e", 0.3384, 0.25, 0.0405], ["Nb", "2e", 0.3947, 0.25, 0.7036], ["S", "2e", 0.1274, 0.25, 0.5645], ["S", "2e", 0.4039, 0.25, 0.2236], ["S", "2e", 0.461, 0.25, 0.9053], ["S", "2e", 0.5836, 0.25, 0.4143], ["S", "2e", 0.7715, 0.25, 0.2527], ["S", "2e", 0.7719, 0.25, 0.6015], ["S", "2e", 0.8273, 0.25, 0.0691], ["S", "2e", 0.8405, 0.25, 0.9321], ["S", "2e", 0.932, 0.25, 0.7342]], "relaxed_in": "r²SCAN+rVV10", "starting_structure": "a calculated one from the Materials Project"}, "ground_state": {"method": "r²SCAN+rVV10", "program": "dft", "energy_above_hull_meV_per_atom": 0, "magnetic_order": "none"}, "notes_on_the_results": {"notes": ["The zone's boundary is listed only where a wave doubles the cell. The softest mode there has 51% of its kinetic energy on S and 49% on Nb, and moves the atoms mostly along b.", "The displacements are rough, since they rest on long waves that slide layers, chains or molecules past one another."]}, "run_times": {"this_property": ["r²SCAN+rVV10 single point, 242 runs: from 15 s (24 atoms, 96 k-points) to 2.0 min (48 atoms, 96 k-points) on 16 vCPUs, summing to 3.7 h.", "phonopy, phonon spectrum and thermal properties from given force constants (24 atoms): 2 s on 4 vCPUs (Intel Xeon).", "phonopy, phonon density of states from given force constants (24 atoms): 2 s on 4 vCPUs (Intel Xeon).", "phonopy, phonon dispersion from given force constants (24 atoms): 2 s on 4 vCPUs (Intel Xeon).", "Together these used 59 vCPU-hours."]}}